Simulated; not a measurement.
{"material": "amorphous Ge₂₂Se₆₆S₇Te₅", "family": "selector and phase-change alloys", "design": {"base": "Se", "second": "Te", "second_percent": 5, "third": "Ge", "third_percent": 22, "fourth": "S", "fourth_percent": 7}, "nominal_atomic_percent": {"Ge": 22.0, "S": 7.0, "Se": 66.0, "Te": 5.0}, "method": "A learned potential (a NEP) cooled 6 melts of about 100 atoms (starting temperature 1200 K) at 0.7 K/ps, under 0.3 GPa, and another, PET-MAD, annealed them. r²SCAN+rVV10 then relaxed each glass's atoms and volume at 0 K. The melts were cooled under a load, which was chosen to bring six trial glasses near their measured densities. So fast a quench leaves more disorder than a real glass has, and the composition may really crystallise or unmix. VASP then calculated the cells in r²SCAN+rVV10 at one k-point, without spin. A cell counts as relaxed if no force is over 0.15 eV/Å. A learned potential proposes how the ions follow a strain or a field, and directions in which it slides are pinned. That can leave one cell's modulus a fifth too high. The moduli are Voigt's averages, an upper bound. Neighbours are counted within 0.4 Å of the sum of their covalent radii but not across four-membered rings, and their means are over the atoms. The mean bond length averages each kind of bond's median. The formation energy is from the elements' crystals and molecules, whose runs had their own cutoff and k-meshes, with no correction. The electrons' responses are plain r²SCAN's. The spectrum is of independent electrons on a finer mesh, with the empty bands raised by HSE06's shift. Tauc's line is fitted where α is 100,000 to 400,000 per cm. The index is at 1550 nm, from that spectrum alone. The index leaves out the defects' absorption, below the Tauc gap or under 0.25 eV in r²SCAN. A nearly gapless cell's index can be a fifth from the others'.", "check_against_measurements": {"summary": "Against measurements on chalcogenide films and glasses, this method's mean error, and its root-mean-square error in a change, were: density 3% low and 4% (32 cases, and 1 with no value); Young's modulus 14% low and 20% (32 cases); index 7% high and 11% (18 cases); dielectric constant κ 4% high and 24% (8 cases, and 2 with no value); Tauc gap 22% low and 29% (27 cases). Over amorphous materials of all sorts, they were 1% high and 2% for 50 bond lengths, and 1% high and 13% for 53 coordination numbers. Between like materials the Tauc gap did no better than predicting no change. There were too few cases to judge dielectric constant κ. No formation energy or thermal conductivity was compared.", "properties": {"density": {"bar": "met", "least_change_taken_as_resolved": "10%"}, "Young's modulus": {"bar": "missed, with an error in a change of 20%, against a bar of 13% and 44% for predicting no change", "least_change_taken_as_resolved": "22%"}, "refractive index": {"bar": "missed, with an error in a change of 11%, against a bar of 3.5% and 22% for predicting no change", "least_change_taken_as_resolved": "13%"}, "mean bond length": {"bar": "missed, with an error in a change of 2.7% among films, against a bar of 2% and 22% for predicting no change", "least_change_taken_as_resolved": "4%"}, "mean coordination number": {"bar": "missed, with an error in a change of 13% (15% among films), against a bar of 10% and 69% for predicting no change", "least_change_taken_as_resolved": "17%"}}, "failed": {"Tauc gap, between like materials": "an error in a change of 29%, against a bar of 9% and 24% for predicting no change"}}, "remarks": ["Tauc's line is fitted to the cells' mean r²SCAN spectrum of independent electrons, raised by that much, where α is 100,000 to 400,000 cm⁻¹."], "caution": "Some of these results are doubtful; see the notes after them.", "density_g_per_cm3": {"mean": 4.131, "standard_error": 0.03, "cells": 6}, "youngs_modulus_gpa": {"mean": 14.653, "standard_error": 0.417, "cells": 6}, "refractive_index": {"mean": 2.508, "standard_error": 0.022, "cells": 4}, "static_dielectric_constant": {"mean": 8.154, "standard_error": 0.565, "cells": 3}, "tauc_gap_ev": {"mean": 1.668, "standard_error": 0.028, "cells": 4}, "mean_coordination": {"mean": 2.447, "standard_error": 0.004, "cells": 6}, "mean_bond_length_angstrom": {"mean": 2.375, "standard_error": 0.001, "cells": 6}, "formation_energy_ev_per_atom": {"mean": -0.122, "standard_error": 0.002, "cells": 6}, "reuss_lower_bound_on_youngs_modulus_gpa": 12.816, "neighbours": {"Ge": {"S": {"number": 0.561, "median_distance_angstrom": 2.236}, "Se": {"number": 3.432, "median_distance_angstrom": 2.382}}, "S": {"Ge": {"number": 1.762, "median_distance_angstrom": 2.236}, "Se": {"number": 0.19, "median_distance_angstrom": 2.215}, "Te": {"number": 0.048, "median_distance_angstrom": 2.402}}, "Se": {"Ge": {"number": 1.144, "median_distance_angstrom": 2.382}, "S": {"number": 0.02, "median_distance_angstrom": 2.215}, "Se": {"number": 0.697, "median_distance_angstrom": 2.357}, "Te": {"number": 0.139, "median_distance_angstrom": 2.552}}, "Te": {"Ge": {"number": 0.067, "median_distance_angstrom": 2.597}, "S": {"number": 0.067, "median_distance_angstrom": 2.402}, "Se": {"number": 1.833, "median_distance_angstrom": 2.552}, "Te": {"number": 0.133, "median_distance_angstrom": 2.808}}}, "spectrum": {"note": "Near and below the gap it includes the defect states that so fast a quench leaves.", "photon_energy_ev": [0.7, 1.2, 1.7, 2.2, 2.7, 3.2, 3.7, 4.2, 4.7], "epsilon_2": [0.004, 0.032, 0.446, 1.543, 3.444, 5.322, 6.389, 6.01, 5.592]}, "notes_on_the_results": {"remarks": ["Cell 4 gave no response to a field. The electrons didn't reach self-consistency.", "Cell 3's response to a field is kept, but is doubtful. Its gap in r²SCAN is under 0.25 eV on the spectrum's finer mesh, and defect levels often inflate such a cell's ε∞, which here is 6.6.", "Where a cell's gap on that mesh is over 0.25 eV, ε∞ is 6.0, 6.2.", "HSE06's highest filled and lowest empty levels at Γ, which may be a defect's, lie 1.91, 1.39, 0.62, 1.45 eV apart in the cells. It puts the six levels on each side of the gap 0.58 eV further apart, on average, than r²SCAN does.", "The cells' own indices are 2.478, 2.494, 2.572, 2.488, and those cells' mean density is 4.123 g/cm³."]}, "run_times": ["melt and quench on a learned NEP in LAMMPS, and an anneal on PET-MAD-S 1.6, 6 runs (100 atoms): 722 to 1,755 s each on 4 vCPUs (AMD EPYC, Intel Xeon).", "r²SCAN+rVV10 relaxation in VASP, 6 runs (100 atoms): 375 to 1,926 s each on 16 vCPUs (AMD EPYC, Intel Xeon).", "r²SCAN response to a field in VASP, 3 runs (100 atoms): 1,198 to 2,534 s each on 16 vCPUs (AMD EPYC, Intel Xeon).", "r²SCAN+rVV10 force constants in VASP, 3 runs (100 atoms): 654 to 1,152 s each on 16 vCPUs (AMD EPYC, Intel Xeon).", "r²SCAN+rVV10 elastic constants in VASP, 6 runs (100 atoms): 1,204 to 1,800 s each on 16 vCPUs (AMD EPYC).", "HSE06 levels in VASP, 4 runs (100 atoms): 171 to 245 s each on 16 vCPUs (AMD EPYC).", "r²SCAN optical spectrum in VASP, 4 runs (100 atoms): 546 to 782 s each on 16 vCPUs (AMD EPYC, Intel Xeon).", "r²SCAN response to a field in VASP, with no result: 11,176 s on 16 vCPUs (AMD EPYC)."]}